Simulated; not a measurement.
{"formula": "TlAsF4", "space_group": "C2", "property": "refractive index and optical absorption", "method": {"name": "r²SCAN by independent particles, moved to HSE06's gap, without excitons, local fields, phonons or spin–orbit coupling", "program": "dft", "known_error": "In our tests on 54 crystals with direct gaps over 1.2 eV, it missed the refractive index measured below the gap by 3% on average, while Abbe numbers were about a quarter too high, and absorption near the edge was often only half the measured."}, "notes": ["If p, d or f levels of Tl form a band edge, spin–orbit coupling mixes them, which can brighten a weak or forbidden transition, though not one that parity forbids, and can shrink the spread between polarisations.", "The onsets share the error of HSE06's gap. In our tests on ten halides of Tl or Pb, HSE06 without spin–orbit coupling missed the measured gap by 0.3 eV on average, either way.", "In our tests on five halides of Tl or Pb, HSE06's gap with the coupling was 0.4 to 1.0 eV narrower than the measured one.", "Coordinates of k are in the reciprocal axes of the conventional cell.", "The remaining notes are on the crystal's structure and ground state.", "Without spin–orbit coupling, the gap in r²SCAN of a halide of Tl or Pb is typically about 10% too narrow.", "With spin–orbit coupling a gap in r²SCAN is usually too narrow, so it needn't be nearer the real one than the gap without."], "caution": "Some of these results are doubtful; see the notes after them.", "values": {"refractive_index_at_long_wavelengths": 1.66, "electronic_permittivity": 2.77, "refractive_index_at_589_nm": 1.69, "refractive_index_at_589_nm_by_polarisation": {"along b": 1.65, "along a": 1.68, "perpendicular to the ab plane": 1.74}, "birefringence_at_long_wavelengths": 0.083, "birefringence_at_589_nm": 0.09, "abbe_number": 36, "onset_of_direct_absorption_at_1_per_μm_eV": 5.8, "onset_above_band_gap_eV": 0.1, "onset_of_direct_absorption_at_10_per_μm_eV": 6.23, "direct_absorption_at_589_nm_per_μm": 0, "efficiency_of_an_ideal_solar_cell_0.5_μm_thick_by_direct_absorption_percent": 0.0}, "structure": {"cell": {"a": 7.922, "b": 4.746, "c": 6.311, "beta": 108.94}, "sites": [["Tl", "2a", 0, 0, 0], ["As", "2b", 0, 0.4923, 0.5], ["F", "4c", 0.1204, 0.5401, 0.8184], ["F", "4c", 0.1499, 0.7467, 0.4641]], "relaxed_in": "r²SCAN", "starting_structure": "a calculated one from the Alexandria database"}, "ground_state": {"method": "r²SCAN", "program": "dft", "energy_above_hull_meV_per_atom": 8, "magnetic_order": "none"}, "notes_on_the_results": {"notes": ["Every transition is moved up by 0.83 eV, which makes the least direct gap 5.78 eV, as in HSE06. The band gap in HSE06 is 5.69 eV, and without phonons nothing is absorbed between the two.", "The transition across r²SCAN's least direct gap, at the zone-boundary point k = (1, 0, 0), is weak: its Kane energy 2|p|²/m is 1.00 eV, as a mean over polarisations. The first transition at that point whose mean Kane energy is 1 eV or more lies 0.29 eV higher.", "Some polarisation reaches 1 per μm at 5.78 eV, and at 6.14 eV all of them do, a spread of 0.36 eV. The first polarisation lies at 35° from c and the last at 44° from a, 80° apart.", "Up to 13 eV, the mean ε₂, smoothed by 0.1 eV, has peaks of 3.9 at 7.1 eV, 3.1 at 9.0 eV, 3.6 at 9.9 eV and 2.2 at 10.9 eV.", "Spin–orbit coupling, which is left out, narrows the least direct gap by 0.18 eV, and may move the onsets by as much.", "The remaining notes are on the crystal's structure and ground state.", "The crystal lies 8 meV per atom above another structure of this formula, one built by analogy with a form of TlSbF₄, in space group P2_1/c."]}, "run_times": {"this_property": ["HSE06 single point with band energies (6 atoms, 48 k-points, bands at 3 k-points): 8 s on 16 vCPUs (Intel Xeon).", "r²SCAN single point with independent-particle optics (6 atoms, 144 k-points, 36-point k-mesh for the optics, 51 bands, k·p interpolation between the k-points): 31 s on 4 vCPUs (Intel Xeon).", "r²SCAN single point with independent-particle optics (6 atoms, 144 k-points, 1 k-point for the optics, 14 empty bands): 15 s on 4 vCPUs (Intel Xeon).", "Together these used 5.2 vCPU-minutes."]}}